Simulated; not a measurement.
{"title": "A matched pair for the selective deposition of Ru: RuO₄, with BuCCH as the inhibitor, on Cu(111) and on SiOCH", "precursor": "RuO₄ [ruthenium tetroxide]", "inhibitor": "BuCCH [1-hexyne]", "co-reactant": "H₂ [hydrogen]", "series": ["Selective deposition: RuO₄ [ruthenium tetroxide], after each inhibitor, on two surfaces. The first is bare Cu(111), and the second is methylated amorphous SiO₂ (a model of SiOCH), with 2.8 Si–CH₃ and 1.4 OH per nm²"], "method": "Plane-wave PAW DFT, on periodic slabs. Learned potentials quenched any glass and proposed the poses and paths, and r²SCAN+rVV10 refined the lowest, so it gives the structures, bond lengths and charges. The other functionals' energies are single points on those structures, with hybrids only where the slab has a gap. A lower pose or path may exist, and only a few sorts of first reaction were searched. On a layer those were up to three sorts at what is left of the surface, and one attack on the inhibitor.", "known_errors": "Such calculations failed our test of whether they predict a measured selectivity. A kinetic rule, which we fixed beforehand, turned their energies into a call of growth on one surface, on the other, or with no selectivity. It was right for 22 of 50 published cases (44%), where always saying “no selectivity” is right for 25. Of the 25 selective cases it got 6 and had 3 backwards, and it called 9 of the other 25 selective. Where all the functionals agreed it was right for 19 of 38. On 24 further cases it got 11, as does that same guess. This tests the slabs, the energies and that rule together, and says nothing of any one energy's accuracy. The simpler comparisons of rates that are given here weren't tested themselves, and neither they nor the methods' agreement should be read as a forecast of whether or where a film grows. Each surface is one small, ideal patch, which is taken to stay as it is. A rate is that of the most reactive site that was found, however scarce, so a face with few such sites can seem as reactive as one with many. Steps, grain boundaries, dirt, later reactions, the precursor's decomposition in the gas and the growth of nuclei are left out, so a ratio of first steps' rates isn't a film's selectivity. This method's transition states missed our check against measurements: r²SCAN+rVV10 put 18 of 19, mostly of small molecules on silicon and metals, lower against the gas than experiments do, and was off by 0.38 eV on average (76% of their mean size, or 3.7 decades in a rate at 250 °C), and rev-vdW-DF2 by 0.30 eV (59%). A second check judged r²SCAN+rVV10's mean errors by pass marks that we fixed beforehand. Its measurements are mostly of small molecules, and its desorptions mostly of weakly bound ones, near 200 K. The 55 free-energy barriers to desorption from metals were 22% off, mostly too high, which passes, but is no better than guessing one value for all (rev-vdW-DF2 was 30% off, mostly too low, and misses). Without Au and Ag r²SCAN+rVV10's error is 32%, which would miss. The 31 on bare oxides and graphite were 18% off, which passes (rev-vdW-DF2 was 29% off, and misses). The 20 prefactors of desorption were 1.5 decades off, mostly too high, which only just passes, but is no better than guessing one value for all. The 16 free-energy barriers to a first reaction on metals were 26% off, mostly too low, which misses (rev-vdW-DF2 was 26% off, mostly too low, and misses). The 14 free-energy barriers to a layer's decomposition on metals were 51% off, mostly too high, which misses, and is no better than guessing one value for all (rev-vdW-DF2 was 50% off, and misses). The worst was four times too high, in a perfect layer that left its fragments no free site, and 3 more layers gave no value. The 10 chances that a precursor reacts at a collision were 4.2 decades off, too high in 8, which misses, and is no better than guessing one value for all (rev-vdW-DF2 was 4.0 decades off, too high in 8, and misses). About half of those references are our estimates from the dose that saturates a face, whereas the calculation is for its best site. The 12 chances that H₂ or CH₄ reacts at a collision with a metal were 1.6 decades off, too high in 12, which passes (rev-vdW-DF2 was 1.0 decades off, too high in 10, and passes). The 43 full layers' densities were 27% off, which misses. On metals the outcome was right for 42 of 43 molecules that react on heating, and 18 of 27 that leave whole, which misses. Another 5 of its slowest cases hadn't ended. No rate was checked for a precursor of Mo, Ru or Hf, on a native oxide, or for any precursor on a layer. The SiOCH slab may not be in its lowest form. ", "definitions": "Energies are electronic ones, in eV, with no zero-point term. A binding energy, a top and a reaction energy count from the surface and the molecule apart, and are negative where they lie lower. A reaction's top is its highest saddle, or what stands in for one, and its products may lie higher still. Its barrier is that top above the whole molecule's bound state, as it's given. No barrier was searched between that state and the gas or a path's start, so the desorption barrier is taken as the binding's size. A reaction's values are those of the site where its path was followed, and its product may lie lower at another. A table of the fastest reaction's rates takes each method's own fastest at each temperature. But on a layer each reaction's way in from the gas was followed too, and gives the top where it's the harder step. A layer's loss counts from the intact layer, with any co-reactant apart. It's that of one of the better-held molecules, so a weaker one may go sooner, and the last ones later. A method that has no value for it is given r²SCAN+rVV10's in the fates. Those and the uptakes are a freshly dosed layer's, before any co-reactant. A star marks what is bound to the surface, and ·H a molecule or ligand that has taken up a hydrogen.", "rates": {"about": "Rates are by transition-state theory, from each named method's energies on r²SCAN+rVV10's structures, with a value for each temperature. The spread is the range of the methods' logarithms. rev-vdW-DF2 and optB88-vdW are close kin, so their agreement shows little. Gases are ideal, with their translation, rigid rotation, symmetry number and spin. Calculated vibrations are r²SCAN+rVV10's harmonic ones, of the whole molecule and of the surface's light atoms that it engages. A small imaginary one counts as real, and any under 50 cm⁻¹ is raised to that. Vibrations from the clean face are r²SCAN+rVV10's harmonic ones for the same sort of state without the inhibitor, so they leave out any entropy that crowding takes. Estimated vibrations come from a rule of ours, which turns a gas's rigid motions into soft vibrations and is fitted to calculated ones, so their prefactors are only typical ones. On 919 calculated states, most of them outside that fit, it misses the free energy's thermal part by 12% on average (about 13-fold in a rate at 280 °C), and by far more with bulky ligands, so it's shifted to match a like calculated state where there is one. Every site is taken to cover 0.2 nm², to match the calculated one, to ignore its neighbours and to trap each molecule that strikes it while it's empty. Desorption follows from that by detailed balance. “At once” marks a constant over kT/h, about 10¹³ s⁻¹, where this theory fails and no spread is given. A reaction's rate is how fast an unreacted site is converted for good, if that were its only reaction. A product can fall back until its by-product leaves, or until a further step uses it up, which is assumed to take a second. Only the time that a site spends unreacted is counted, unless a reaction's note says otherwise, so a rate can exceed that step's. A layer's group that leaves as a molecule counts as lost only once it's in the gas. An H atom that splits off an arriving molecule on a metal is assumed not to return. The rate includes the wait for a molecule, so it can't exceed the collisions, and methods that all reach that limit may still differ on the barrier. Tunnelling, other conformers and a weakly bound molecule's free gliding are left out, so the spread isn't the whole error. These are single steps on an ideal face, and not rates of growth.", "celsius": [150, 250, 350], "pressures_Pa": {"precursor": 10, "inhibitor": 100, "co-reactant": 100}}, "surfaces": {"Cu(111)": {"is": "bare Cu(111)", "work_function_eV": {"r²SCAN+rVV10": 4.93}}, "SiOCH": {"is": "methylated amorphous SiO₂ (a model of SiOCH), with 2.8 Si–CH₃ and 1.4 OH per nm²", "note": "This is one patch of 1.5 nm² of one glass, whose sites differ from each other and from other patches'. It has strained small rings, and hollows about 5 Å deep. Its methyls are all on top, where a real low-k film also has them inside, and often pores.", "slab's_band_edges_from_the_vacuum_eV": {"r²SCAN+rVV10": {"highest_filled": -7.73, "lowest_empty": -1.43}, "HSE06-D3(BJ)": {"highest_filled": -8.57, "lowest_empty": -1.24}}}}, "precursor_on_the_clean_surfaces": {"Cu(111)": {"cell": "0.88 nm², 64 atoms before the gas, 4×4 k-points and 540 eV", "whole_molecule": {"shortest_distances_Å": {"its O to the face's Cu": 1.97, "its Ru to the face's Cu": 2.66}, "its_most_stretched_bond": "Ru–O, by 14%", "bader_charge_of_the_bound_molecule_e": -1.94, "binding_energy_eV": {"r²SCAN+rVV10": -3.62, "rev-vdW-DF2": -2.58, "optB88-vdW": -2.7, "spread": "1.04 eV (29%)"}, "vibrations": "calculated", "desorption": {"log10_prefactor_per_second_at_250_C": 16.9, "log10_rate_constant_per_second": {"r²SCAN+rVV10": [-25.5, -17.4, -11.9], "rev-vdW-DF2": [-13.1, -7.3, -3.5], "optB88-vdW": [-14.5, -8.4, -4.4], "spread": [12.4, 10.1, 8.4]}}}, "fastest_reaction_by_r²SCAN+rVV10_at_250_C": {"equation": "RuO₄ → RuO₃* + O*", "doubts": ["Some of these results are doubtful; see the notes after them."], "sort": "scission of its Ru–O bond", "lengths_at_its_top_Å": {"Ru–O, parting": 2.71}, "bader_charge_of_the_gas's_atoms_at_its_end_e": -2.28, "reaction_energy_eV": {"r²SCAN+rVV10": -3.31, "rev-vdW-DF2": -2.19, "optB88-vdW": -2.28, "spread": "1.12 eV (34%)"}, "vibrations": "calculated", "log10_prefactor_per_second_at_250_C": 13.0, "notes_on_the_results": {"doubts": ["By r²SCAN+rVV10 at 250 °C its product mostly falls back, so its rate rests on the assumed further step, and would be higher if that is quicker, as when its parts move apart on the metal or one of them desorbs.", "One of its bonds parts where no saddle was located, so its saddle is that of another stage.", "Its reaction energy is that of a lower form of the product, to which no way was calculated."]}}}, "SiOCH": {"doubts": ["Some of these results are doubtful; see the notes after them."], "whole_molecule": {"shortest_distances_Å": {"its O to the face's H": 2.04}, "bader_charge_of_the_bound_molecule_e": -0.03, "binding_energy_eV": {"r²SCAN+rVV10": -0.6, "rev-vdW-DF2": -0.48, "optB88-vdW": -0.69, "HSE06-D3(BJ)": -0.7, "ωB97M-V": -0.58, "spread": "0.22 eV (37%)"}, "vibrations": "calculated", "desorption": {"log10_prefactor_per_second_at_250_C": 15.4, "log10_rate_constant_per_second": {"r²SCAN+rVV10": [9.5, 10.7, 11.4], "rev-vdW-DF2": [11.0, 11.9, 12.5], "optB88-vdW": [8.5, 9.8, 10.7], "HSE06-D3(BJ)": [8.4, 9.8, 10.6], "ωB97M-V": [9.8, 10.9, 11.6], "spread": [2.6, 2.1, 1.9]}}}, "fastest_reaction_by_r²SCAN+rVV10_at_250_C": {"equation": "C–H* + RuO₄ → C–(RuO₄·H)*", "doubts": ["Some of these results are doubtful; see the notes after them."], "sort": "addition of the face's C–H to two of its oxo ligands", "lengths_at_its_top_Å": {"C–H, parting": 1.49, "H–O, forming": 1.12, "O–C, forming": 2.27}, "bader_charge_of_the_gas's_atoms_at_its_end_e": -1.21, "reaction_energy_eV": {"r²SCAN+rVV10": -1.36, "rev-vdW-DF2": -1.07, "optB88-vdW": -1.23, "HSE06-D3(BJ)": -2.16, "ωB97M-V": -2.54, "spread": "1.47 eV (108%)"}, "vibrations": "calculated", "log10_prefactor_per_second_at_250_C": 11.5, "notes_on_the_results": {"doubts": ["Its reaction energy is that of a lower form of the product, to which no way was calculated."]}}, "other_reactions": [{"equation": "O–H* + RuO₄ → O–RuO₃(OH)*", "r²SCAN+rVV10": {"reaction_energy_eV": 0.54}, "notes_on_the_results": {"doubts": ["At 250 °C its product mostly falls back."]}}], "notes_on_the_results": {"doubts": ["The search for poses also met a reacted state at about -1.7 eV in r²SCAN+rVV10, below the bound molecule and every product on the surface that is given. No path to it is given, so the molecule may be held more firmly than these values and rates suggest."]}}}, "inhibitor_on_the_clean_surfaces": {"Cu(111)": {"cell": "0.88 nm², 64 atoms before the gas, 4×4 k-points and 510 eV", "whole_molecule": {"shortest_distances_Å": {"its C to the face's Cu": 2.02}, "its_most_stretched_bond": "C–C, by 14%", "bader_charge_of_the_bound_molecule_e": -0.7, "binding_energy_eV": {"r²SCAN+rVV10": -2.04, "rev-vdW-DF2": -1.55, "optB88-vdW": -1.49, "spread": "0.55 eV (27%)"}, "vibrations": "calculated", "desorption": {"log10_prefactor_per_second_at_250_C": 18.9, "log10_rate_constant_per_second": {"r²SCAN+rVV10": [-4.9, -0.3, 2.8], "rev-vdW-DF2": [0.9, 4.4, 6.7], "optB88-vdW": [1.6, 5.0, 7.2], "spread": [6.5, 5.3, 4.4]}}}, "fastest_reaction_by_r²SCAN+rVV10_at_250_C": {"equation": "BuCCH → C₆H₉* + H*, by C–H scission", "doubts": ["Some of these results are doubtful; see the notes after them."], "sort": "scission of its C–H bond", "lengths_at_its_top_Å": {"C–H, parting": 1.55}, "bader_charge_of_the_gas's_atoms_at_its_end_e": -0.81, "reaction_energy_eV": {"r²SCAN+rVV10": -1.56, "rev-vdW-DF2": -1.04, "optB88-vdW": -1.03, "spread": "0.53 eV (34%)"}, "vibrations": "calculated", "log10_prefactor_per_second_at_250_C": 14.2, "notes_on_the_results": {"doubts": ["By r²SCAN+rVV10 at 250 °C its H could return within a second, so its rate holds only if that H is carried off."]}}}}, "inhibitor_layers": {"Cu(111)": {"form": "a layer of C₆H₉ from BuCCH, held by C–Cu bonds (BuCCH → C₆H₉* + ½ H₂)", "molecules_in_the_cell": 9, "molecules_per_nm2": 6.1, "height_Å": 8.3, "bonds_to_the_face": {"C–Cu": {"for_each_molecule": 3.0, "mean_Å": 2.05}}, "share_of_the_face_hidden_from_above": 0.98, "widest_opening_from_above_Å": 0.3, "widest_opening_with_one_missing_Å": 2.9, "energy_of_adding_the_first_eV": {"r²SCAN+rVV10": -1.28, "rev-vdW-DF2": -0.9, "optB88-vdW": -0.93, "spread": "0.38 eV (30%)"}, "loss_by_H₂": {"equation": "C₆H₉* + H₂ → BuCCH + H*", "doubts": ["Some of these results are doubtful; see the notes after them."], "reaction_energy_with_the_by_product_in_the_gas_eV": {"r²SCAN+rVV10": 1.37, "rev-vdW-DF2": 1.22, "optB88-vdW": 1.5, "spread": "0.28 eV (20%)"}, "the_same_with_the_product_settled_to_a_lower_form_which_the_rates_do_not_use_eV": {"r²SCAN+rVV10": 1.1, "rev-vdW-DF2": 0.98, "optB88-vdW": 1.28, "spread": "0.30 eV (27%)"}, "vibrations": "calculated", "notes_on_the_results": {"doubts": ["Another proposed path, which might be lower, came to nothing in DFT.", "A stretch of its way has no located saddle, and a higher one may lie there.", "This is of H₂'s binding. No bound state of the whole molecule was found."]}}}, "SiOCH": {"no_layer": "No layer was built, since by r²SCAN+rVV10 the whole molecule leaves within a second even at 100 °C, and no reaction that was found would leave a lasting product within an hour at 1 kPa and up to 400 °C."}}, "precursor_on_a_full_layer": {"Cu(111)": {"note": "These take the layer as given, though r²SCAN+rVV10 doesn't show it to stay at 150 °C.", "cell": "1.48 nm², with 243 atoms in the slab and its layer, 2×2 k-points and a cutoff of 540 eV", "doubts": ["Some of these results are doubtful; see the notes after them."], "whole_molecule": {"shortest_distances_Å": {"its O to an inhibitor's H": 2.38}, "height_of_its_Ru_above_the_undisturbed_layer's_highest_heavy_atom_Å": 2.9, "bader_charge_of_the_bound_molecule_e": -0.51, "binding_energy_eV": {"r²SCAN+rVV10": -1.09, "rev-vdW-DF2": -0.94, "optB88-vdW": -1.06, "spread": "0.15 eV (14%)"}, "vibrations": "estimated", "desorption": {"log10_prefactor_per_second_at_250_C": 15.4, "log10_rate_constant_per_second": {"r²SCAN+rVV10": [3.7, 6.0, 7.5], "rev-vdW-DF2": [5.5, 7.4, 8.7], "optB88-vdW": [4.1, 6.3, 7.8], "spread": [1.8, 1.4, 1.2]}}}, "other_reactions": [{"equation": "[C₆H₈]H* + RuO₄ → [C₆H₈]ORuO₂(OH)*, where the inhibitor's group is in square brackets", "doubts": ["Some of these results are doubtful; see the notes after them."], "notes_on_the_results": {"doubts": ["Its saddle wasn't followed down to the reactants and the products."]}}], "notes_on_the_results": {"doubts": ["The whole precursor binds more strongly once it has entered between the inhibitors, which is listed as a reaction.", "The bound precursor is partly or wholly an ion, with no bond to the face or the layer. Such ions repel, so this binding holds only for about one to a cell, and doesn't show that they would fill the sites. No hybrid checked that transfer of charge, which semilocal functionals tend to overstate."]}}}, "precursor_on_a_layer_with_one_molecule_missing": {"Cu(111)": {"note": "These take the layer as given, though r²SCAN+rVV10 doesn't show it to stay at 150 °C.", "cell": "1.48 nm², with 228 atoms in the slab and its layer, 2×2 k-points and a cutoff of 540 eV", "doubts": ["Some of these results are doubtful; see the notes after them."], "not_searched": ["No further reaction was searched, since in the learned potential the precursor reacts freely with the face itself."], "whole_molecule": {"shortest_distances_Å": {"its O to the face's Cu": 1.95}, "height_of_its_Ru_above_the_undisturbed_layer's_highest_heavy_atom_Å": -5.0, "bader_charge_of_the_bound_molecule_e": -2.12, "binding_energy_eV": {"r²SCAN+rVV10": -3.69, "rev-vdW-DF2": -2.69, "optB88-vdW": -2.88, "spread": "1.00 eV (27%)"}, "vibrations": "estimated", "desorption": {"log10_prefactor_per_second_at_250_C": 17.0, "log10_rate_constant_per_second": {"r²SCAN+rVV10": [-26.8, -18.4, -12.7], "rev-vdW-DF2": [-14.8, -8.7, -4.6], "optB88-vdW": [-17.1, -10.6, -6.2], "spread": [12.0, 9.7, 8.1]}}}, "notes_on_the_results": {"doubts": ["The search moved inhibitors by up to 1.7 Å across the face, and the energies include that. No barrier to those moves was calculated, so the layer may block more than this shows."]}}}, "comparison": {"about": "These are calculated steps on ideal slabs, and no forecast of whether or where a film grows, even where the methods agree. A rule that we built on such steps called 22 of 50 published cases of selective deposition rightly (44%), where always saying “no selectivity” gets 25. What follows comes from the same states as the rates above. The precursor's uptake is how often an empty site gains it for at least a second. Where the bound molecule stays that long, every collision is assumed to count, less any that a calculated saddle before that state turns back. Otherwise it's the collisions times the chance of its likeliest reaction that leaves its central atom there. It has a range where a product can fall back or carry that atom off, or where the whole molecule, if it ignored its neighbours, would fill most sites but leaves within a second, as the further step that uses that state up takes a second or no time. Where r²SCAN+rVV10 has a by-product leave within that second, its calculated exit is the further step, and gives no range. By our own criterion the inhibitor stays where a lone molecule takes the layer's form within 100 s at 100 Pa, and then can't return to the gas within a second. A form that loses an H to a metal, or an acidic one to a bare metallic nitride's N or a metal's adsorbed O (whose hop to the metal is assumed), stays instead unless it's over 0.2 eV uphill in free energy, with that H adsorbed or gone as H₂ at 0.1 Pa, and always where we lack the H's energy. The layer is then taken to be complete, unless heat removes one of its molecules, or takes one over the top of a scission on a metal (other than a β hydrogen's), within a second, which may only thin it, and the precursor then has no rate. Nor has it where a form that wouldn't last crosses such a top, or loses one of two fragments other than H, sooner than it returns to the gas. Otherwise, where no form stays the surface is taken to be clean, though a few molecules may still break there, and where only another form does, whose layer wasn't calculated, the precursor has no rate. A layer is full by our own cut-off on what a further molecule gains, and a missing molecule's site is as it was before the inhibitor came. Further bonds, cross-links and reactions of a molecule's leftover ligands are left out, and only a few sorts of loss were searched. A form that has given off a by-product is assumed not to return, though on a hydroxylated oxide it might, by taking a neighbouring OH's proton.", "the_inhibitor's_fate": {"Cu(111)": {"note": "These leave out its decomposition, which has no calculated rate.", "r²SCAN+rVV10": ["stays in another form", "stays unless it decomposes", "stays unless it decomposes"], "rev-vdW-DF2": ["reacts too slowly to stay", "stays unless it decomposes", "stays unless it decomposes"], "optB88-vdW": ["reacts too slowly to stay", "stays unless it decomposes", "stays unless it decomposes"]}, "SiOCH": {"r²SCAN+rVV10": ["reacts too slowly to stay", "reacts too slowly to stay", "reacts too slowly to stay"], "rev-vdW-DF2": ["reacts too slowly to stay", "reacts too slowly to stay", "reacts too slowly to stay"], "optB88-vdW": ["reacts too slowly to stay", "reacts too slowly to stay", "reacts too slowly to stay"], "HSE06-D3(BJ)": ["reacts too slowly to stay", "reacts too slowly to stay", "reacts too slowly to stay"], "ωB97M-V": ["reacts too slowly to stay", "reacts too slowly to stay", "reacts too slowly to stay"]}}, "log10_of_the_precursor's_uptake_on_Cu(111)_over_that_on_SiOCH": {"without the inhibitor": {"r²SCAN+rVV10": [13.2, 11.5, 10.2], "rev-vdW-DF2": [13.8, 11.9, 10.6], "optB88-vdW": [12.0, 10.5, 9.5], "spread": [1.8, 1.4, 1.1]}}, "at_250_C": {"the inhibitor": "By r²SCAN+rVV10, on Cu(111) the inhibitor stays unless it decomposes, and on SiOCH it reacts too slowly to stay. On Cu(111) the layer's form lasts only if the H that it loses is carried off. On Cu(111) no rate is given for the layer's loss by heat.", "without the inhibitor": "By r²SCAN+rVV10, on Cu(111) the precursor binds by 3.6 eV and stays, and is assumed to be taken up at every collision, which is an upper limit, as any barrier on its way in is left out. On SiOCH the precursor is taken up by reacting (C–H* + RuO₄ → C–(RuO₄·H)*), at about 10^-7 s⁻¹. On SiOCH a reaction whose path wasn't found could be faster. Its calculated uptake is at least tenfold faster on Cu(111) by all 3 methods."}}, "run_times": {"about": "Measured hours of all the calculations that this pair draws on, most of which other records share. A card is a GPU.", "programs": ["dft", "dft", "PET-MAD-S 1.6.0", "dft-python", "simple-dftd3 1.7"], "r²SCAN+rVV10": {"core_hours": 1740.51}, "rev-vdW-DF2": {"core_hours": 246.68}, "optB88-vdW": {"core_hours": 231.68}, "HSE06-D3(BJ)": {"core_hours": 1.5, "card_hours": 0.1}, "ωB97M-V": {"core_hours": 5.07, "card_hours": 0.22}, "searches, and other runs": {"core_hours": 555.97, "card_hours": 0.26}}}